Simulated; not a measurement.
{"formula": "K5Nb(CN)8", "space_group": "I-4", "property": "relaxed structure and formation energy", "method": {"name": "r²SCAN", "program": "dft", "known_error": "On compounds other than oxides and halides in our tests, it missed measured formation enthalpies by 0.06 eV per atom and volumes by 1.6% on average. Its competing phases and elements may have used one too. Put on one zero, their energies agreed within 0.13 meV per atom in nine of ten, but about one magnetic run in fifty ended in another state."}, "notes": ["A learned potential took the relaxation's first steps, and DFT finished it. No distortion of lower symmetry was looked for, except any that an order of spins or orbitals brings, so the crystal may be unstable against one.", "The hull is built from a list of measured and predicted phases of these elements, in the same method. Most of those were relaxed by a learned potential and then loosely by DFT, which in a few left the potential's cell as it was.", "In our tests the cohesive energies of 22 transition metals missed by 0.4 eV per atom on average, and a compound carries its elements' errors in proportion.", "A label such as K1 counts that element's sites, in the structure's order.", "The formation energy is relative to bcc K, bcc Nb, graphite and N₂ molecules.", "Our list of phases has no other structure of this formula, so none was compared.", "The gap in r²SCAN is typically 20 to 30% too narrow, by our tests."], "values": {"formation_energy_eV_per_atom": -0.33, "energy_above_hull_meV_per_atom": 141, "cohesive_energy_eV_per_atom": 5.33, "band_gap_eV": 1.95, "gap_is_direct": false, "least_direct_gap_eV": 2.0, "density_g_per_cm3": 2.14, "volume_Å3_per_atom": 17.48, "magnetic_order": "none", "dimensions_of_bonding": 3, "is_polar": false, "nearest_neighbours_Å": {"C–N": 1.17, "Nb–C": 2.23, "K–N": 2.82}, "neighbours": {"K1": "8 N (4 at 2.82 and 4 at 3.45 Å)", "K2": "6 N at 2.84 to 3.19 Å and 5 C at 3.07 to 3.35 Å [1 more N at 3.53 Å]", "Nb": "8 C (4 at 2.23 and 4 at 2.25 Å) [NbC₈ triangular dodecahedron]", "C1 and C2": "1 N at 1.17 Å, 1 Nb at 2.23 to 2.25 Å (N–C–Nb 176 to 177°) and 3 K at 3.07 to 3.39 Å", "N1": "1 C at 1.17 Å and 3 K (1 at 2.82, 1 at 2.84 and 1 at 3.08 Å)", "N2": "1 C at 1.17 Å and 5 K at 2.87 to 3.45 Å"}, "lowest_mixture_of_other_formulas": [{"formula": "K2CN2", "space_group": "C2/m", "share_of_atoms": 0.492, "formation_energy_eV_per_atom": -0.598, "structure_is_from": "the Materials Project"}, {"formula": "C", "share_of_atoms": 0.204}, {"formula": "KC2N3", "space_group": "P2_1/c", "share_of_atoms": 0.182, "formation_energy_eV_per_atom": -0.256, "structure_is_from": "the Materials Project"}, {"formula": "Nb3N5", "space_group": "Cmcm", "share_of_atoms": 0.121, "formation_energy_eV_per_atom": -1.075, "structure_is_from": "the Materials Project"}], "energy_above_that_mixture_meV_per_atom": 141}, "measured": ["Measured at an unlisted temperature: a = 9.220 Å and c = 9.144 Å (Journal of the Chemical Society. Chemical Communications, page 1167, 1980; COD 7117499). The relaxed volume is 1.1% smaller. In the measured cell, the relaxed fractional coordinates put every atom within 0.02 Å of its measured place.", "Measured: volume 17.67 Å³/atom (diffraction)."], "structure": {"cell": {"a": 9.197, "c": 9.091}, "sites": [["K", "2a", 0, 0, 0], ["K", "8g", 0.1283, 0.2313, 0.6447], ["Nb", "2c", 0, 0.5, 0.25], ["C", "8g", 0.0341, 0.364, 0.0465], ["C", "8g", 0.0651, 0.274, 0.3077], ["N", "8g", 0.0471, 0.2963, 0.9387], ["N", "8g", 0.1006, 0.1536, 0.3303]], "relaxed_in": "r²SCAN", "before_relaxation": {"source": "a measured one from the Crystallography Open Database", "space_group": "I-4", "cell": {"a": 9.22, "c": 9.144}, "sites": [["K", "2a", 0, 0, 0], ["K", "8g", 0.1266, 0.2326, 0.6452], ["Nb", "2c", 0, 0.5, 0.25], ["C", "8g", 0.0353, 0.3633, 0.0451], ["C", "8g", 0.0656, 0.2734, 0.3097], ["N", "8g", 0.0475, 0.2973, 0.9388], ["N", "8g", 0.1001, 0.1545, 0.3315]]}}, "notes_on_the_results": {"notes": ["The relaxed crystal is itself among the listed phases, one from the Materials Project, and the Materials Project or the COD lists a sample in its space group.", "No moments survive from a start with parallel spins.", "The band gap is indirect, from the zone-boundary point k = (0.5, 0.5, 0.5) to the zone-boundary point k = (1, 0, 0). The least direct gap lies at the zone-boundary point k = (1, 0, 0). Here k is in the reciprocal axes of the conventional cell."]}, "run_times": {"relaxation_and_ground_state": ["r²SCAN single point, 2 runs (22 atoms): 24 s (3×3×3 k-mesh, spin-polarised) and 31 s (96 k-points) on 4 vCPUs (AMD EPYC).", "r²SCAN relaxation (22 atoms, 3×3×3 k-mesh, 5 steps): 8 s on 16 vCPUs (AMD EPYC).", "r²SCAN single point with band energies (22 atoms, 3×3×3 k-mesh, bands at 45 k-points): 12 s on 16 vCPUs (AMD EPYC).", "r²SCAN single point with band energies (22 atoms, 3×3×3 k-mesh, bands at 16 k-points): 24 s on 4 vCPUs (AMD EPYC).", "Together these used 11 vCPU-minutes."]}}